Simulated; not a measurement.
{"material": "amorphous Zr₀.₈Dy₀.₂O₁.₉ on GaN", "family": "amorphous insulators on GaN and silicon carbide", "design": {"channel": "GaN", "host": "Zr", "guest": "Dy", "share": 0.2, "nitrogen": 0}, "what": "one periodic stack of amorphous Zr₀.₈Dy₀.₂O₁.₉ and GaN(0001), with two interfaces", "formula": "Dy8Ga120Zr32H18N120O85", "method": "Quenched from the melt with the learned potential PET-MAD, and partly relaxed in r²SCAN (our DFT code) with the channel's inner planes held. The barriers use this stack's line-up, HSE06 edges for the channel, and dielectric-dependent PBE0 edges for the vibrating glass. The channel is two mirrored halves, whose backs are capped with hydrogen and face each other across a gap.", "check_against_measurements": {"summary": "Barriers for holes were compared with 18 photoemission values from three groups, mostly of simple oxides on GaN. A change of insulator within one group's values was 0.63 eV off, against 1.03 eV for predicting no change, but among the metal oxides alone it was hardly better than predicting no change. Barriers for electrons failed the same check (1.6 eV off, no better than no change), and oxynitrides, the interface's own dipole and the other properties are unchecked.", "properties": {"barrier for holes": {"bar": "missed, with an error in a change of 0.63 eV, where 0.5 was allowed and predicting no change gives 1.03", "least_change_taken_as_resolved": "0.65 eV"}}, "failed": {"barrier for electrons": "an error in a change of 1.63 eV, against a bar of 0.50 and 1.60 for predicting no change"}}, "known_limit": "Against 12 measured cases on GaN and SiC, ten of this method's conduction edges were within about 0.8 eV, as often high as low. MgO's was about 3 eV too low, and that of an oxide of Al and Ti 1.5 eV too high. So a change in the barrier for electrons between insulators was no better than predicting none. Where our DFT code holds a lanthanide's 4f shell in the core, it uses pslibrary's PAW files with an added f projector. That projector was set by agreement with VASP, so a repeat in VASP isn't wholly independent.", "caveats": ["The learned potential treated Dy as Y. DFT has Dy with its 4f shell in the core, so the edges leave out any 4f levels.", "By our own rule, a cell is partly crystallised if its cations' strongest Bragg peak is over half a perfect crystal's. Glassy ones have 0.15 to 0.4 of it, and some lie between.", "The hybrid's gaps of these glasses can miss those of real films by about 2 eV either way. Silica's is 9.9 eV against a measured 8.9 (Afanas'ev and Stesmans, 2000), and MgO's barriers on GaN are 2.3 eV for holes and 0.1 for electrons, against a measured 1.2 and 2.8 (Supardan and colleagues, 2019)."], "against_photoemission": "This very pair wasn't compared. In the check's ZrO₂ on GaN, the insulator's conduction edge over the channel's valence edge is 0.32 eV below one group's measured value, and the barrier for holes is 0.75 eV above one group's measured value. This design may miss by another amount.", "quench_ps": 13.8, "partly_crystallised": false, "strongest_bragg_peak_of_the_cations": 0.238, "barriers_ev": {"electrons": 1.452, "holes": 0.965}, "r2scan_gap_at_one_k_point_ev": 2.328, "largest_force_left_ev_angstrom": 0.114, "structure_from_learned_potential": {"lattice_angstrom": [[9.567, 5.524, 0.0], [-9.567, 5.524, 0.0], [0.0, 0.0, 47.011]], "sites_fractional": [["Ga", 0.0017, 0.5079, 0.5974], ["Ga", 0.1705, 0.8415, 0.5961], ["Ga", 0.0035, 0.0057, 0.5969], ["Ga", 0.1716, 0.3376, 0.5971], ["Ga", 0.3301, 0.6681, 0.5999], ["Ga", 0.3353, 0.174, 0.5946], ["Ga", 0.5059, 0.5081, 0.5946], ["Ga", 0.6681, 0.8392, 0.5966], ["Ga", 0.5033, 0.0023, 0.5959], ["Ga", 0.6673, 0.3385, 0.596], ["Ga", 0.8434, 0.6786, 0.598], ["Ga", 0.8356, 0.1707, 0.5974], ["N", 0.168, 0.6717, 0.5837], ["N", 0.3391, 0.0075, 0.5828], ["N", 0.1681, 0.1713, 0.5824], ["N", 0.3354, 0.5059, 0.5837], ["N", 0.4969, 0.8318, 0.5839], ["N", 0.5034, 0.3398, 0.582], ["N", 0.6743, 0.6752, 0.5834], ["N", 0.8357, 0.0056, 0.5835], ["N", 0.6702, 0.171, 0.5831], ["N", 0.8352, 0.5073, 0.5838], ["N", 0.0042, 0.8413, 0.5823], ["N", 0.0035, 0.3392, 0.5846], ["Ga", 0.1672, 0.6672, 0.5421], ["Ga", 0.334, 0.0006, 0.5414], ["Ga", 0.1664, 0.167, 0.5412], ["Ga", 0.3332, 0.5011, 0.5419], ["Ga", 0.4989, 0.8321, 0.542], ["Ga", 0.5008, 0.3341, 0.5409], ["Ga", 0.6687, 0.6683, 0.5417], ["Ga", 0.8338, 0.0008, 0.5418], ["Ga", 0.6674, 0.1671, 0.5416], ["Ga", 0.8339, 0.5015, 0.542], ["Ga", 0.0002, 0.8342, 0.5414], ["Ga", 0.0004, 0.334, 0.5422], ["N", 0.0, 0.5, 0.528], ["N", 0.1667, 0.8333, 0.528], ["N", 0.0, 0.0, 0.528], ["N", 0.1667, 0.3333, 0.528], ["N", 0.3333, 0.6667, 0.528], ["N", 0.3333, 0.1667, 0.528], ["N", 0.5, 0.5, 0.528], ["N", 0.6667, 0.8333, 0.528], ["N", 0.5, 0.0, 0.528], ["N", 0.6667, 0.3333, 0.528], ["N", 0.8333, 0.6667, 0.528], ["N", 0.8333, 0.1667, 0.528], ["Ga", 0.0, 0.5, 0.4863], ["Ga", 0.1667, 0.8333, 0.4863], ["Ga", 0.0, 0.0, 0.4863], ["Ga", 0.1667, 0.3333, 0.4863], ["Ga", 0.3333, 0.6667, 0.4863], ["Ga", 0.3333, 0.1667, 0.4863], ["Ga", 0.5, 0.5, 0.4863], ["Ga", 0.6667, 0.8333, 0.4863], ["Ga", 0.5, 0.0, 0.4863], ["Ga", 0.6667, 0.3333, 0.4863], ["Ga", 0.8333, 0.6667, 0.4863], ["Ga", 0.8333, 0.1667, 0.4863], ["N", 0.1667, 0.6667, 0.4727], ["N", 0.3333, 1.0, 0.4727], ["N", 0.1667, 0.1667, 0.4727], ["N", 0.3333, 0.5, 0.4727], ["N", 0.5, 0.8333, 0.4727], ["N", 0.5, 0.3333, 0.4727], ["N", 0.6667, 0.6667, 0.4727], ["N", 0.8333, 1.0, 0.4727], ["N", 0.6667, 0.1667, 0.4727], ["N", 0.8333, 0.5, 0.4727], ["N", 0.0, 0.8333, 0.4727], ["N", 1.0, 0.3333, 0.4727], ["Ga", 0.1667, 0.6667, 0.4311], ["Ga", 0.3333, 1.0, 0.4311], ["Ga", 0.1667, 0.1667, 0.4311], ["Ga", 0.3333, 0.5, 0.4311], ["Ga", 0.5, 0.8333, 0.4311], ["Ga", 0.5, 0.3333, 0.4311], ["Ga", 0.6667, 0.6667, 0.4311], ["Ga", 0.8333, 1.0, 0.4311], ["Ga", 0.6667, 0.1667, 0.4311], ["Ga", 0.8333, 0.5, 0.4311], ["Ga", 0.0, 0.8333, 0.4311], ["Ga", 1.0, 0.3333, 0.4311], ["N", 0.0, 0.5, 0.4175], ["N", 0.1667, 0.8333, 0.4175], ["N", 0.0, 0.0, 0.4175], ["N", 0.1667, 0.3333, 0.4175], ["N", 0.3333, 0.6667, 0.4175], ["N", 0.3333, 0.1667, 0.4175], ["N", 0.5, 0.5, 0.4175], ["N", 0.6667, 0.8333, 0.4175], ["N", 0.5, 0.0, 0.4175], ["N", 0.6667, 0.3333, 0.4175], ["N", 0.8333, 0.6667, 0.4175], ["N", 0.8333, 0.1667, 0.4175], ["Ga", 0.0, 0.5, 0.3758], ["Ga", 0.1667, 0.8333, 0.3758], ["Ga", 0.0, 0.0, 0.3758], ["Ga", 0.1667, 0.3333, 0.3758], ["Ga", 0.3333, 0.6667, 0.3758], ["Ga", 0.3333, 0.1667, 0.3758], ["Ga", 0.5, 0.5, 0.3758], ["Ga", 0.6667, 0.8333, 0.3758], ["Ga", 0.5, 0.0, 0.3758], ["Ga", 0.6667, 0.3333, 0.3758], ["Ga", 0.8333, 0.6667, 0.3758], ["Ga", 0.8333, 0.1667, 0.3758], ["N", 0.1667, 0.6667, 0.3622], ["N", 0.3333, 1.0, 0.3622], ["N", 0.1667, 0.1667, 0.3622], ["N", 0.3333, 0.5, 0.3622], ["N", 0.5, 0.8333, 0.3622], ["N", 0.5, 0.3333, 0.3622], ["N", 0.6667, 0.6667, 0.3622], ["N", 0.8333, 1.0, 0.3622], ["N", 0.6667, 0.1667, 0.3622], ["N", 0.8333, 0.5, 0.3622], ["N", 0.0, 0.8333, 0.3622], ["N", 1.0, 0.3333, 0.3622], ["H", 0.3333, 1.0, 0.3405], ["H", 0.1667, 0.1667, 0.3405], ["H", 0.3333, 0.5, 0.3405], ["H", 0.5, 0.8333, 0.3405], ["H", 0.6667, 0.6667, 0.3405], ["H", 0.6667, 0.1667, 0.3405], ["H", 0.8333, 0.5, 0.3405], ["H", 0.0, 0.8333, 0.3405], ["H", 1.0, 0.3333, 0.3405], ["Ga", 0.9961, 0.5003, 0.9993], ["Ga", 0.1672, 0.8313, 0.0012], ["Ga", 0.998, 0.9963, 0.9987], ["Ga", 0.1612, 0.3339, 1.0], ["Ga", 0.3344, 0.6629, 0.0021], ["Ga", 0.3291, 0.1631, 0.0005], ["Ga", 0.4968, 0.4957, 0.0015], ["Ga", 0.6661, 0.8336, 0.0002], ["Ga", 0.4974, 0.0001, 0.0015], ["Ga", 0.6647, 0.3315, 0.0022], ["Ga", 0.831, 0.6674, 0.0011], ["Ga", 0.831, 0.1658, 0.9972], ["N", 0.1649, 0.6631, 0.0136], ["N", 0.3311, 0.9981, 0.0147], ["N", 0.1623, 0.1657, 0.0124], ["N", 0.3295, 0.4951, 0.015], ["N", 0.4998, 0.8336, 0.0139], ["N", 0.4961, 0.3282, 0.0145], ["N", 0.6635, 0.6661, 0.0139], ["N", 0.8347, 0.0024, 0.0126], ["N", 0.6678, 0.1653, 0.0137], ["N", 0.8313, 0.5009, 0.0139], ["N", 0.9998, 0.8319, 0.0138], ["N", 0.993, 0.3318, 0.013], ["Ga", 0.166, 0.6658, 0.0552], ["Ga", 0.3332, 0.9999, 0.0558], ["Ga", 0.1659, 0.1666, 0.0546], ["Ga", 0.3326, 0.4989, 0.0558], ["Ga", 0.5004, 0.8335, 0.0554], ["Ga", 0.4992, 0.3324, 0.0557], ["Ga", 0.6663, 0.6668, 0.0554], ["Ga", 0.8341, 0.0012, 0.0546], ["Ga", 0.6679, 0.1664, 0.0553], ["Ga", 0.8337, 0.5005, 0.0554], ["Ga", 0.0001, 0.8336, 0.0553], ["Ga", 0.9985, 0.3328, 0.0547], ["N", 0.0, 0.5, 0.0689], ["N", 0.1667, 0.8333, 0.0689], ["N", 0.0, 0.0, 0.0689], ["N", 0.1667, 0.3333, 0.0689], ["N", 0.3333, 0.6667, 0.0689], ["N", 0.3333, 0.1667, 0.0689], ["N", 0.5, 0.5, 0.0689], ["N", 0.6667, 0.8333, 0.0689], ["N", 0.5, 0.0, 0.0689], ["N", 0.6667, 0.3333, 0.0689], ["N", 0.8333, 0.6667, 0.0689], ["N", 0.8333, 0.1667, 0.0689], ["Ga", 0.0, 0.5, 0.1105], ["Ga", 0.1667, 0.8333, 0.1105], ["Ga", 0.0, 0.0, 0.1105], ["Ga", 0.1667, 0.3333, 0.1105], ["Ga", 0.3333, 0.6667, 0.1105], ["Ga", 0.3333, 0.1667, 0.1105], ["Ga", 0.5, 0.5, 0.1105], ["Ga", 0.6667, 0.8333, 0.1105], ["Ga", 0.5, 0.0, 0.1105], ["Ga", 0.6667, 0.3333, 0.1105], ["Ga", 0.8333, 0.6667, 0.1105], ["Ga", 0.8333, 0.1667, 0.1105], ["N", 0.1667, 0.6667, 0.1241], ["N", 0.3333, 1.0, 0.1241], ["N", 0.1667, 0.1667, 0.1241], ["N", 0.3333, 0.5, 0.1241], ["N", 0.5, 0.8333, 0.1241], ["N", 0.5, 0.3333, 0.1241], ["N", 0.6667, 0.6667, 0.1241], ["N", 0.8333, 1.0, 0.1241], ["N", 0.6667, 0.1667, 0.1241], ["N", 0.8333, 0.5, 0.1241], ["N", 0.0, 0.8333, 0.1241], ["N", 1.0, 0.3333, 0.1241], ["Ga", 0.1667, 0.6667, 0.1657], ["Ga", 0.3333, 1.0, 0.1657], ["Ga", 0.1667, 0.1667, 0.1657], ["Ga", 0.3333, 0.5, 0.1657], ["Ga", 0.5, 0.8333, 0.1657], ["Ga", 0.5, 0.3333, 0.1657], ["Ga", 0.6667, 0.6667, 0.1657], ["Ga", 0.8333, 1.0, 0.1657], ["Ga", 0.6667, 0.1667, 0.1657], ["Ga", 0.8333, 0.5, 0.1657], ["Ga", 0.0, 0.8333, 0.1657], ["Ga", 1.0, 0.3333, 0.1657], ["N", 0.0, 0.5, 0.1794], ["N", 0.1667, 0.8333, 0.1794], ["N", 0.0, 0.0, 0.1794], ["N", 0.1667, 0.3333, 0.1794], ["N", 0.3333, 0.6667, 0.1794], ["N", 0.3333, 0.1667, 0.1794], ["N", 0.5, 0.5, 0.1794], ["N", 0.6667, 0.8333, 0.1794], ["N", 0.5, 0.0, 0.1794], ["N", 0.6667, 0.3333, 0.1794], ["N", 0.8333, 0.6667, 0.1794], ["N", 0.8333, 0.1667, 0.1794], ["Ga", 0.0, 0.5, 0.221], ["Ga", 0.1667, 0.8333, 0.221], ["Ga", 0.0, 0.0, 0.221], ["Ga", 0.1667, 0.3333, 0.221], ["Ga", 0.3333, 0.6667, 0.221], ["Ga", 0.3333, 0.1667, 0.221], ["Ga", 0.5, 0.5, 0.221], ["Ga", 0.6667, 0.8333, 0.221], ["Ga", 0.5, 0.0, 0.221], ["Ga", 0.6667, 0.3333, 0.221], ["Ga", 0.8333, 0.6667, 0.221], ["Ga", 0.8333, 0.1667, 0.221], ["N", 0.1667, 0.6667, 0.2346], ["N", 0.3333, 1.0, 0.2346], ["N", 0.1667, 0.1667, 0.2346], ["N", 0.3333, 0.5, 0.2346], ["N", 0.5, 0.8333, 0.2346], ["N", 0.5, 0.3333, 0.2346], ["N", 0.6667, 0.6667, 0.2346], ["N", 0.8333, 1.0, 0.2346], ["N", 0.6667, 0.1667, 0.2346], ["N", 0.8333, 0.5, 0.2346], ["N", 0.0, 0.8333, 0.2346], ["N", 1.0, 0.3333, 0.2346], ["H", 0.3333, 1.0, 0.2563], ["H", 0.1667, 0.1667, 0.2563], ["H", 0.3333, 0.5, 0.2563], ["H", 0.5, 0.8333, 0.2563], ["H", 0.6667, 0.6667, 0.2563], ["H", 0.6667, 0.1667, 0.2563], ["H", 0.8333, 0.5, 0.2563], ["H", 0.0, 0.8333, 0.2563], ["H", 1.0, 0.3333, 0.2563], ["O", 0.9827, 0.506, 0.6374], ["O", 0.4831, 0.5511, 0.6918], ["O", 0.4874, 0.0391, 0.7931], ["O", 0.7068, 0.8871, 0.908], ["O", 0.2312, 0.0945, 0.8024], ["Zr", 0.1668, 0.3056, 0.8767], ["O", 0.7613, 0.1732, 0.8546], ["Zr", 0.6192, 0.1776, 0.8228], ["O", 0.518, 0.5191, 0.6339], ["O", 0.8173, 0.6674, 0.9613], ["O", 0.5231, 0.3663, 0.7424], ["O", 0.438, 0.8278, 0.9144], ["Zr", 0.8601, 0.3767, 0.8671], ["Zr", 0.1579, 0.9649, 0.9339], ["O", 0.8665, 0.4267, 0.9104], ["O", 0.189, 0.3238, 0.6364], ["O", 0.0165, 0.2251, 0.8048], ["Zr", 0.8605, 0.93, 0.7167], ["O", 0.1813, 0.5285, 0.9179], ["O", 0.3757, 0.5536, 0.7445], ["O", 0.4733, 0.4736, 0.9634], ["O", 0.8742, 0.9411, 0.8065], ["Zr", 0.822, 0.34, 0.6585], ["O", 0.8688, 0.7174, 0.6372], ["O", 0.5786, 0.6223, 0.8525], ["O", 0.8412, 0.3833, 0.8214], ["O", 0.8473, 0.1, 0.6892], ["O", 0.3165, 0.1301, 0.9616], ["O", 0.3258, 0.0827, 0.9088], ["O", 0.992, 0.9075, 0.9071], ["Zr", 0.4979, 0.7304, 0.7151], ["Zr", 0.5472, 0.4534, 0.877], ["Zr", 0.2303, 0.6188, 0.7548], ["O", 0.4157, 0.8124, 0.7478], ["Dy", 0.4102, 0.1777, 0.772], ["O", 0.9554, 0.875, 0.7468], ["O", 0.2734, 0.6513, 0.7055], ["Dy", 0.6212, 0.2736, 0.718], ["O", 0.0904, 0.7241, 0.6873], ["O", 0.7447, 0.1097, 0.8006], ["Zr", 0.9925, 0.3561, 0.934], ["O", 0.4345, 0.0687, 0.7342], ["Zr", 0.0378, 0.1745, 0.6643], ["O", 0.5091, 0.0205, 0.9622], ["Zr", 0.1516, 0.59, 0.6688], ["O", 0.8334, 0.4142, 0.6991], ["Zr", 0.7016, 0.7544, 0.8172], ["O", 0.4822, 0.8884, 0.6921], ["O", 0.6373, 0.1627, 0.6791], ["Zr", 0.2555, 0.1042, 0.8428], ["Zr", 0.2467, 0.7165, 0.9341], ["O", 0.6649, 0.3278, 0.6353], ["Zr", 0.8203, 0.8206, 0.9328], ["O", 0.5585, 0.8041, 0.8003], ["Zr", 0.3627, 0.3791, 0.7267], ["O", 0.4815, 0.5806, 0.9033], ["O", 0.8263, 0.1688, 0.9553], ["Zr", 0.0422, 0.8592, 0.6632], ["O", 0.1725, 0.8651, 0.6341], ["O", 0.2202, 0.4698, 0.8515], ["O", 0.6861, 0.8582, 0.9612], ["O", 0.2231, 0.2962, 0.691], ["Dy", 0.9238, 0.3366, 0.7835], ["O", 0.8477, 0.6864, 0.8322], ["O", 0.1663, 0.8046, 0.9075], ["O", 0.1814, 0.8286, 0.9616], ["Zr", 0.5914, 0.9453, 0.7737], ["Zr", 0.6545, 0.9844, 0.6646], ["O", 0.6951, 0.4109, 0.8626], ["Dy", 0.6826, 0.6806, 0.6615], ["O", 0.9751, 0.5015, 0.9595], ["O", 0.1752, 0.5885, 0.7967], ["O", 0.5136, 0.0054, 0.6355], ["O", 0.5889, 0.3182, 0.8016], ["O", 0.8378, 0.1732, 0.6382], ["Zr", 0.314, 0.8834, 0.7141], ["O", 0.2486, 0.2235, 0.7526], ["O", 0.9825, 0.2915, 0.8913], ["Zr", 0.7691, 0.4978, 0.9352], ["O", 0.3906, 0.7752, 0.8578], ["Zr", 0.3425, 0.4828, 0.9373], ["O", 0.1428, 0.3562, 0.9613], ["O", 0.8786, 0.5323, 0.7692], ["O", 0.36, 0.3083, 0.8616], ["O", 0.3425, 0.653, 0.9631], ["Zr", 0.493, 0.1869, 0.9363], ["Dy", 0.3772, 0.9497, 0.8816], ["Zr", 0.2103, 0.626, 0.8384], ["O", 0.0323, 0.0149, 0.6883], ["O", 0.6614, 0.6057, 0.7895], ["O", 0.0649, 0.4272, 0.7446], ["O", 0.7816, 0.6473, 0.9061], ["Dy", 0.9444, 0.6772, 0.7307], ["O", 0.587, 0.1089, 0.9102], ["Dy", 0.977, 0.7508, 0.872], ["O", 0.5723, 0.3764, 0.9157], ["Zr", 0.5537, 0.7615, 0.8778], ["O", 0.6581, 0.3318, 0.9628], ["O", 0.6716, 0.8685, 0.7416], ["Zr", 0.4463, 0.1219, 0.6586], ["Zr", 0.639, 0.992, 0.9353], ["O", 0.0145, 0.0213, 0.6361], ["O", 0.8545, 0.7467, 0.6956], ["O", 0.2448, 0.3079, 0.9139], ["Zr", 0.3752, 0.3725, 0.6598], ["O", 0.7675, 0.2335, 0.7454], ["O", 0.0743, 0.1223, 0.8552], ["Zr", 0.874, 0.0853, 0.8328], ["O", 0.1806, 0.9078, 0.8551], ["O", 0.9942, 0.962, 0.9596], ["Dy", 0.0496, 0.0753, 0.775], ["O", 0.4774, 0.2946, 0.6839], ["O", 0.6766, 0.8345, 0.6892], ["Zr", 0.9246, 0.274, 0.7188], ["O", 0.0282, 0.3703, 0.6791], ["O", 0.9496, 0.1261, 0.7399], ["O", 0.6661, 0.8486, 0.6359], ["O", 0.0335, 0.5821, 0.8595], ["O", 0.45, 0.1141, 0.8492], ["O", 0.7134, 0.8947, 0.8516], ["O", 0.3552, 0.2038, 0.6341], ["Zr", 0.7683, 0.5194, 0.8031], ["O", 0.2897, 0.643, 0.6388], ["O", 0.1599, 0.7545, 0.7436], ["O", 0.2856, 0.9943, 0.6828]]}, "structure_after_r2scan": {"lattice_angstrom": [[9.567, 5.524, 0.0], [-9.567, 5.524, 0.0], [0.0, 0.0, 47.011]], "sites_fractional": [["Ga", 0.001, 0.5043, 0.5976], ["Ga", 0.1701, 0.839, 0.596], ["Ga", 0.0033, 0.0031, 0.5967], ["Ga", 0.1719, 0.3349, 0.5973], ["Ga", 0.3293, 0.6652, 0.5997], ["Ga", 0.3353, 0.1704, 0.5948], ["Ga", 0.5049, 0.5045, 0.5946], ["Ga", 0.6679, 0.8363, 0.5965], ["Ga", 0.5031, 0.9995, 0.596], ["Ga", 0.6673, 0.3357, 0.5962], ["Ga", 0.8432, 0.6757, 0.5976], ["Ga", 0.8351, 0.1677, 0.5975], ["N", 0.1671, 0.669, 0.5838], ["N", 0.3393, 0.005, 0.5827], ["N", 0.1688, 0.1692, 0.5825], ["N", 0.3351, 0.5033, 0.5837], ["N", 0.4968, 0.8293, 0.5838], ["N", 0.503, 0.3367, 0.5821], ["N", 0.6737, 0.6721, 0.5833], ["N", 0.8354, 0.0031, 0.5833], ["N", 0.6701, 0.1685, 0.5831], ["N", 0.8352, 0.5046, 0.5837], ["N", 0.0041, 0.8391, 0.5822], ["N", 0.0036, 0.3364, 0.5847], ["Ga", 0.1669, 0.6668, 0.5422], ["Ga", 0.3341, 0.0005, 0.5414], ["Ga", 0.1666, 0.1669, 0.5414], ["Ga", 0.333, 0.5008, 0.542], ["Ga", 0.4988, 0.8319, 0.5421], ["Ga", 0.5007, 0.3337, 0.5411], ["Ga", 0.6685, 0.6679, 0.5417], ["Ga", 0.8338, 0.0006, 0.5418], ["Ga", 0.6673, 0.1668, 0.5417], ["Ga", 0.8339, 0.5012, 0.542], ["Ga", 0.0003, 0.834, 0.5414], ["Ga", 0.0005, 0.3337, 0.5424], ["N", 0.0, 0.5, 0.528], ["N", 0.1667, 0.8333, 0.528], ["N", 0.0, 0.0, 0.528], ["N", 0.1667, 0.3333, 0.528], ["N", 0.3333, 0.6667, 0.528], ["N", 0.3333, 0.1667, 0.528], ["N", 0.5, 0.5, 0.528], ["N", 0.6667, 0.8333, 0.528], ["N", 0.5, 0.0, 0.528], ["N", 0.6667, 0.3333, 0.528], ["N", 0.8333, 0.6667, 0.528], ["N", 0.8333, 0.1667, 0.528], ["Ga", 0.0, 0.5, 0.4863], ["Ga", 0.1667, 0.8333, 0.4863], ["Ga", 0.0, 0.0, 0.4863], ["Ga", 0.1667, 0.3333, 0.4863], ["Ga", 0.3333, 0.6667, 0.4863], ["Ga", 0.3333, 0.1667, 0.4863], ["Ga", 0.5, 0.5, 0.4863], ["Ga", 0.6667, 0.8333, 0.4863], ["Ga", 0.5, 0.0, 0.4863], ["Ga", 0.6667, 0.3333, 0.4863], ["Ga", 0.8333, 0.6667, 0.4863], ["Ga", 0.8333, 0.1667, 0.4863], ["N", 0.1667, 0.6667, 0.4727], ["N", 0.3333, 1.0, 0.4727], ["N", 0.1667, 0.1667, 0.4727], ["N", 0.3333, 0.5, 0.4727], ["N", 0.5, 0.8333, 0.4727], ["N", 0.5, 0.3333, 0.4727], ["N", 0.6667, 0.6667, 0.4727], ["N", 0.8333, 1.0, 0.4727], ["N", 0.6667, 0.1667, 0.4727], ["N", 0.8333, 0.5, 0.4727], ["N", 0.0, 0.8333, 0.4727], ["N", 1.0, 0.3333, 0.4727], ["Ga", 0.1667, 0.6667, 0.4311], ["Ga", 0.3333, 1.0, 0.4311], ["Ga", 0.1667, 0.1667, 0.4311], ["Ga", 0.3333, 0.5, 0.4311], ["Ga", 0.5, 0.8333, 0.4311], ["Ga", 0.5, 0.3333, 0.4311], ["Ga", 0.6667, 0.6667, 0.4311], ["Ga", 0.8333, 1.0, 0.4311], ["Ga", 0.6667, 0.1667, 0.4311], ["Ga", 0.8333, 0.5, 0.4311], ["Ga", 0.0, 0.8333, 0.4311], ["Ga", 1.0, 0.3333, 0.4311], ["N", 0.0, 0.5, 0.4175], ["N", 0.1667, 0.8333, 0.4175], ["N", 0.0, 0.0, 0.4175], ["N", 0.1667, 0.3333, 0.4175], ["N", 0.3333, 0.6667, 0.4175], ["N", 0.3333, 0.1667, 0.4175], ["N", 0.5, 0.5, 0.4175], ["N", 0.6667, 0.8333, 0.4175], ["N", 0.5, 0.0, 0.4175], ["N", 0.6667, 0.3333, 0.4175], ["N", 0.8333, 0.6667, 0.4175], ["N", 0.8333, 0.1667, 0.4175], ["Ga", 0.0, 0.5, 0.3758], ["Ga", 0.1667, 0.8333, 0.3758], ["Ga", 0.0, 0.0, 0.3758], ["Ga", 0.1667, 0.3333, 0.3758], ["Ga", 0.3333, 0.6667, 0.3758], ["Ga", 0.3333, 0.1667, 0.3758], ["Ga", 0.5, 0.5, 0.3758], ["Ga", 0.6667, 0.8333, 0.3758], ["Ga", 0.5, 0.0, 0.3758], ["Ga", 0.6667, 0.3333, 0.3758], ["Ga", 0.8333, 0.6667, 0.3758], ["Ga", 0.8333, 0.1667, 0.3758], ["N", 0.1667, 0.6667, 0.3622], ["N", 0.3333, 1.0, 0.3622], ["N", 0.1667, 0.1667, 0.3622], ["N", 0.3333, 0.5, 0.3622], ["N", 0.5, 0.8333, 0.3622], ["N", 0.5, 0.3333, 0.3622], ["N", 0.6667, 0.6667, 0.3622], ["N", 0.8333, 1.0, 0.3622], ["N", 0.6667, 0.1667, 0.3622], ["N", 0.8333, 0.5, 0.3622], ["N", 0.0, 0.8333, 0.3622], ["N", 1.0, 0.3333, 0.3622], ["H", 0.3333, 1.0, 0.3405], ["H", 0.1667, 0.1667, 0.3405], ["H", 0.3333, 0.5, 0.3405], ["H", 0.5, 0.8333, 0.3405], ["H", 0.6667, 0.6667, 0.3405], ["H", 0.6667, 0.1667, 0.3405], ["H", 0.8333, 0.5, 0.3405], ["H", 0.0, 0.8333, 0.3405], ["H", 1.0, 0.3333, 0.3405], ["Ga", 0.001, 0.5012, 0.9992], ["Ga", 0.1663, 0.8314, 0.0019], ["Ga", 0.9968, 0.9951, 0.9984], ["Ga", 0.1611, 0.3323, 0.9999], ["Ga", 0.3353, 0.6627, 0.0012], ["Ga", 0.3289, 0.162, 0.0001], ["Ga", 0.4968, 0.4955, 0.0005], ["Ga", 0.6672, 0.8335, 0.0003], ["Ga", 0.4971, 0.999, 0.0016], ["Ga", 0.6642, 0.3296, 0.0015], ["Ga", 0.8305, 0.6651, 0.0001], ["Ga", 0.8313, 0.1654, 0.9972], ["N", 0.1674, 0.6643, 0.0139], ["N", 0.3312, 0.998, 0.0149], ["N", 0.1622, 0.1641, 0.0124], ["N", 0.3301, 0.4949, 0.0145], ["N", 0.5002, 0.8325, 0.0137], ["N", 0.4964, 0.3283, 0.014], ["N", 0.6642, 0.665, 0.0135], ["N", 0.8349, 0.0019, 0.0127], ["N", 0.6673, 0.1644, 0.0137], ["N", 0.8329, 0.4994, 0.013], ["N", 0.9976, 0.8303, 0.0137], ["N", 0.9942, 0.3319, 0.0131], ["Ga", 0.1666, 0.6659, 0.0553], ["Ga", 0.3333, 0.0001, 0.0558], ["Ga", 0.1658, 0.1663, 0.0546], ["Ga", 0.3327, 0.499, 0.0555], ["Ga", 0.5002, 0.8332, 0.0553], ["Ga", 0.4992, 0.3325, 0.0553], ["Ga", 0.6663, 0.6665, 0.0551], ["Ga", 0.8342, 0.0013, 0.0545], ["Ga", 0.6678, 0.1665, 0.0551], ["Ga", 0.8339, 0.5003, 0.0549], ["Ga", 0.9994, 0.8332, 0.0552], ["Ga", 0.9986, 0.3328, 0.0547], ["N", 0.0, 0.5, 0.0689], ["N", 0.1667, 0.8333, 0.0689], ["N", 0.0, 0.0, 0.0689], ["N", 0.1667, 0.3333, 0.0689], ["N", 0.3333, 0.6667, 0.0689], ["N", 0.3333, 0.1667, 0.0689], ["N", 0.5, 0.5, 0.0689], ["N", 0.6667, 0.8333, 0.0689], ["N", 0.5, 0.0, 0.0689], ["N", 0.6667, 0.3333, 0.0689], ["N", 0.8333, 0.6667, 0.0689], ["N", 0.8333, 0.1667, 0.0689], ["Ga", 0.0, 0.5, 0.1105], ["Ga", 0.1667, 0.8333, 0.1105], ["Ga", 0.0, 0.0, 0.1105], ["Ga", 0.1667, 0.3333, 0.1105], ["Ga", 0.3333, 0.6667, 0.1105], ["Ga", 0.3333, 0.1667, 0.1105], ["Ga", 0.5, 0.5, 0.1105], ["Ga", 0.6667, 0.8333, 0.1105], ["Ga", 0.5, 0.0, 0.1105], ["Ga", 0.6667, 0.3333, 0.1105], ["Ga", 0.8333, 0.6667, 0.1105], ["Ga", 0.8333, 0.1667, 0.1105], ["N", 0.1667, 0.6667, 0.1241], ["N", 0.3333, 1.0, 0.1241], ["N", 0.1667, 0.1667, 0.1241], ["N", 0.3333, 0.5, 0.1241], ["N", 0.5, 0.8333, 0.1241], ["N", 0.5, 0.3333, 0.1241], ["N", 0.6667, 0.6667, 0.1241], ["N", 0.8333, 1.0, 0.1241], ["N", 0.6667, 0.1667, 0.1241], ["N", 0.8333, 0.5, 0.1241], ["N", 0.0, 0.8333, 0.1241], ["N", 1.0, 0.3333, 0.1241], ["Ga", 0.1667, 0.6667, 0.1657], ["Ga", 0.3333, 1.0, 0.1657], ["Ga", 0.1667, 0.1667, 0.1657], ["Ga", 0.3333, 0.5, 0.1657], ["Ga", 0.5, 0.8333, 0.1657], ["Ga", 0.5, 0.3333, 0.1657], ["Ga", 0.6667, 0.6667, 0.1657], ["Ga", 0.8333, 1.0, 0.1657], ["Ga", 0.6667, 0.1667, 0.1657], ["Ga", 0.8333, 0.5, 0.1657], ["Ga", 0.0, 0.8333, 0.1657], ["Ga", 1.0, 0.3333, 0.1657], ["N", 0.0, 0.5, 0.1794], ["N", 0.1667, 0.8333, 0.1794], ["N", 0.0, 0.0, 0.1794], ["N", 0.1667, 0.3333, 0.1794], ["N", 0.3333, 0.6667, 0.1794], ["N", 0.3333, 0.1667, 0.1794], ["N", 0.5, 0.5, 0.1794], ["N", 0.6667, 0.8333, 0.1794], ["N", 0.5, 0.0, 0.1794], ["N", 0.6667, 0.3333, 0.1794], ["N", 0.8333, 0.6667, 0.1794], ["N", 0.8333, 0.1667, 0.1794], ["Ga", 0.0, 0.5, 0.221], ["Ga", 0.1667, 0.8333, 0.221], ["Ga", 0.0, 0.0, 0.221], ["Ga", 0.1667, 0.3333, 0.221], ["Ga", 0.3333, 0.6667, 0.221], ["Ga", 0.3333, 0.1667, 0.221], ["Ga", 0.5, 0.5, 0.221], ["Ga", 0.6667, 0.8333, 0.221], ["Ga", 0.5, 0.0, 0.221], ["Ga", 0.6667, 0.3333, 0.221], ["Ga", 0.8333, 0.6667, 0.221], ["Ga", 0.8333, 0.1667, 0.221], ["N", 0.1667, 0.6667, 0.2346], ["N", 0.3333, 1.0, 0.2346], ["N", 0.1667, 0.1667, 0.2346], ["N", 0.3333, 0.5, 0.2346], ["N", 0.5, 0.8333, 0.2346], ["N", 0.5, 0.3333, 0.2346], ["N", 0.6667, 0.6667, 0.2346], ["N", 0.8333, 1.0, 0.2346], ["N", 0.6667, 0.1667, 0.2346], ["N", 0.8333, 0.5, 0.2346], ["N", 0.0, 0.8333, 0.2346], ["N", 1.0, 0.3333, 0.2346], ["H", 0.3333, 1.0, 0.2563], ["H", 0.1667, 0.1667, 0.2563], ["H", 0.3333, 0.5, 0.2563], ["H", 0.5, 0.8333, 0.2563], ["H", 0.6667, 0.6667, 0.2563], ["H", 0.6667, 0.1667, 0.2563], ["H", 0.8333, 0.5, 0.2563], ["H", 0.0, 0.8333, 0.2563], ["H", 1.0, 0.3333, 0.2563], ["O", 0.9815, 0.4958, 0.6373], ["O", 0.4807, 0.5386, 0.6914], ["O", 0.4831, 0.0255, 0.7925], ["O", 0.6936, 0.8647, 0.9073], ["O", 0.2238, 0.0758, 0.8023], ["Zr", 0.1572, 0.2881, 0.8768], ["O", 0.7554, 0.1583, 0.8542], ["Zr", 0.6104, 0.1598, 0.8231], ["O", 0.5157, 0.5105, 0.6338], ["O", 0.8121, 0.6571, 0.9602], ["O", 0.5183, 0.3513, 0.7429], ["O", 0.4262, 0.805, 0.9134], ["Zr", 0.8508, 0.3599, 0.8678], ["Zr", 0.1521, 0.9569, 0.9343], ["O", 0.8586, 0.4153, 0.912], ["O", 0.1894, 0.3192, 0.6367], ["O", 0.0095, 0.2063, 0.8041], ["Zr", 0.8573, 0.916, 0.7164], ["O", 0.1763, 0.5108, 0.9164], ["O", 0.3718, 0.5396, 0.744], ["O", 0.4758, 0.4772, 0.9622], ["O", 0.8677, 0.9237, 0.806], ["Zr", 0.8191, 0.3317, 0.659], ["O", 0.869, 0.7128, 0.6367], ["O", 0.5675, 0.6032, 0.851], ["O", 0.8358, 0.3695, 0.8217], ["O", 0.8443, 0.088, 0.6889], ["O", 0.3138, 0.1247, 0.9613], ["O", 0.3192, 0.0674, 0.9089], ["O", 0.9859, 0.893, 0.9071], ["Zr", 0.4937, 0.7174, 0.7148], ["Zr", 0.5344, 0.4354, 0.8755], ["Zr", 0.2263, 0.603, 0.755], ["O", 0.4111, 0.7984, 0.7474], ["Dy", 0.4045, 0.1625, 0.7721], ["O", 0.951, 0.8587, 0.7461], ["O", 0.2718, 0.6389, 0.705], ["Dy", 0.6197, 0.2615, 0.7187], ["O", 0.0862, 0.7099, 0.6862], ["O", 0.7391, 0.0949, 0.8005], ["Zr", 0.9835, 0.3372, 0.9341], ["O", 0.4309, 0.055, 0.7341], ["Zr", 0.0369, 0.1659, 0.6643], ["O", 0.5016, 0.0117, 0.9624], ["Zr", 0.15, 0.5777, 0.6685], ["O", 0.8294, 0.4068, 0.6996], ["Zr", 0.6946, 0.737, 0.8167], ["O", 0.4783, 0.8772, 0.6917], ["O", 0.6353, 0.1537, 0.6792], ["Zr", 0.2453, 0.0845, 0.8428], ["Zr", 0.2009, 0.6781, 0.9372], ["O", 0.6675, 0.3246, 0.6352], ["Zr", 0.815, 0.8131, 0.9326], ["O", 0.555, 0.789, 0.7991], ["Zr", 0.3592, 0.3644, 0.7268], ["O", 0.4656, 0.5573, 0.901], ["O", 0.8318, 0.1742, 0.9569], ["Zr", 0.0411, 0.8502, 0.6633], ["O", 0.1741, 0.8653, 0.6339], ["O", 0.2048, 0.4477, 0.8507], ["O", 0.6824, 0.852, 0.9611], ["O", 0.2202, 0.2845, 0.6908], ["Dy", 0.917, 0.3189, 0.7838], ["O", 0.8396, 0.668, 0.832], ["O", 0.1576, 0.788, 0.9085], ["O", 0.171, 0.8236, 0.9625], ["Zr", 0.5877, 0.9324, 0.7731], ["Zr", 0.6522, 0.9749, 0.6646], ["O", 0.6844, 0.3909, 0.8632], ["Dy", 0.6814, 0.6723, 0.661], ["O", 0.0115, 0.5171, 0.9589], ["O", 0.1676, 0.5714, 0.7966], ["O", 0.5119, 0.9985, 0.6354], ["O", 0.5817, 0.3015, 0.8019], ["O", 0.8355, 0.1663, 0.638], ["Zr", 0.3103, 0.869, 0.7143], ["O", 0.2435, 0.2072, 0.752], ["O", 0.9724, 0.2753, 0.8919], ["Zr", 0.7492, 0.4865, 0.9331], ["O", 0.3797, 0.7562, 0.8567], ["Zr", 0.334, 0.4708, 0.9364], ["O", 0.1433, 0.3477, 0.9612], ["O", 0.8678, 0.514, 0.7683], ["O", 0.3477, 0.2891, 0.861], ["O", 0.3384, 0.6515, 0.962], ["Zr", 0.4875, 0.1719, 0.9361], ["Dy", 0.3626, 0.9265, 0.8823], ["Zr", 0.1981, 0.6068, 0.8384], ["O", 0.0294, 0.0036, 0.6881], ["O", 0.655, 0.5894, 0.789], ["O", 0.06, 0.4125, 0.7449], ["O", 0.768, 0.6366, 0.9048], ["Dy", 0.9382, 0.6582, 0.7296], ["O", 0.5752, 0.088, 0.9098], ["Dy", 0.9659, 0.7315, 0.8721], ["O", 0.5577, 0.3598, 0.9149], ["Zr", 0.5412, 0.7414, 0.8767], ["O", 0.6536, 0.3251, 0.9621], ["O", 0.6687, 0.8586, 0.741], ["Zr", 0.4401, 0.1086, 0.6595], ["Zr", 0.5996, 0.9481, 0.9337], ["O", 0.0138, 0.0171, 0.6357], ["O", 0.8522, 0.7352, 0.6948], ["O", 0.2329, 0.2894, 0.9142], ["Zr", 0.3754, 0.3643, 0.6601], ["O", 0.7631, 0.2154, 0.7453], ["O", 0.0629, 0.1056, 0.8551], ["Zr", 0.8666, 0.0672, 0.8324], ["O", 0.1684, 0.8882, 0.8556], ["O", 0.9889, 0.958, 0.9593], ["Dy", 0.0444, 0.0583, 0.7748], ["O", 0.4729, 0.2814, 0.6846], ["O", 0.6723, 0.8221, 0.6889], ["Zr", 0.9218, 0.2591, 0.719], ["O", 0.0227, 0.3585, 0.6794], ["O", 0.9489, 0.1124, 0.7394], ["O", 0.6658, 0.8416, 0.6356], ["O", 0.0224, 0.5647, 0.8602], ["O", 0.4378, 0.091, 0.8488], ["O", 0.7034, 0.8769, 0.8509], ["O", 0.3557, 0.195, 0.6343], ["Zr", 0.7609, 0.5023, 0.8026], ["O", 0.2881, 0.6369, 0.6383], ["O", 0.1535, 0.7358, 0.7428], ["O", 0.2796, 0.98, 0.6833]]}, "definitions": "The barrier for holes is the channel's valence edge less the insulator's, and that for electrons is the insulator's conduction edge less the channel's. By our own rule, the glass's valence edge passes over one filled level for every 20 anions, which in oxides usually puts it 0.2 to 0.7 eV under the highest, and with nitrogen can put it further. Its conduction edge passes over up to as many empty levels that are spread over fewer than ten atoms.", "run_times": ["r²SCAN and HSE06 on the channel's crystal in our DFT code (4 atoms): 11 s on 16 vCPUs (Intel Xeon).", "melt, quench and vibrations of the glass with PET-MAD, 6 runs (87 atoms): 857 to 2,019 s each on 4 vCPUs (AMD EPYC, Intel Xeon).", "r²SCAN relaxation of the glass in our DFT code, 6 runs (87 atoms): 115 to 360 s each on 16 vCPUs (AMD EPYC, Intel Xeon).", "levels of the glass in our DFT code, once with HSE06 and twice with dielectric-dependent PBE0, 6 runs (87 atoms): 137 to 393 s each on 16 vCPUs (AMD EPYC, Intel Xeon).", "melt and quench of the insulator on the channel with PET-MAD, 10 runs (293 atoms): 800 to 1,770 s each on 16 vCPUs (AMD EPYC, Intel Xeon).", "r²SCAN relaxation of the stack in our DFT code, 10 runs (383 atoms): 361 to 1,675 s each on 16 vCPUs (AMD EPYC, Intel Xeon)."]}